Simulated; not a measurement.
{"formula": "C14H17ClN2", "space_group": "P-1", "property": "band gap under pressure", "method": {"name": "r²SCAN+rVV10, from cells of slightly less and more volume with the shape and atoms relaxed, at 0 K", "program": "dft", "known_error": "In our tests of r²SCAN on nine mostly stiff crystals without moments, the gap's dE/d ln V was on average 1.0 eV from the measured one and its dE/dP 7 meV per GPa, though a soft crystal's error per GPa can be many times that."}, "notes": ["Its molecules, chains or layers are only weakly bound to one another, so the modulus, and any slope per GPa, is rough.", "The remaining notes are on the crystal's structure and ground state.", "In a crystal of molecules, the gap in r²SCAN+rVV10 was typically 35 to 45% narrower than by G₀W₀ in our tests."], "values": {"gap_slope_with_pressure_meV_per_GPa": -121, "gap_slope_with_log_volume_eV": 1.59, "least_direct_gap_slope_with_log_volume_eV": 1.43, "hydrostatic_bulk_modulus_GPa": 13.1}, "structure": {"cell": {"a": 5.611, "b": 9.736, "c": 11.636, "alpha": 77.73, "beta": 78.07, "gamma": 83.34}, "sites": [["C", "2i", 0.0386, 0.3478, 0.3783], ["C", "2i", 0.0496, 0.1483, 0.1024], ["C", "2i", 0.0522, 0.2156, 0.3479], ["C", "2i", 0.0597, 0.1762, 0.9694], ["C", "2i", 0.0781, 0.2225, 0.7224], ["C", "2i", 0.1419, 0.8699, 0.6041], ["C", "2i", 0.1325, 0.7359, 0.2028], ["C", "2i", 0.1409, 0.7588, 0.0797], ["C", "2i", 0.1669, 0.6054, 0.5467], ["C", "2i", 0.2707, 0.1354, 0.8936], ["C", "2i", 0.2797, 0.1586, 0.7711], ["C", "2i", 0.2689, 0.17, 0.2602], ["C", "2i", 0.3458, 0.8235, 0.5278], ["C", "2i", 0.359, 0.6908, 0.4992], ["H", "2i", 0.0367, 0.4029, 0.1367], ["H", "2i", 0.0782, 0.0351, 0.1363], ["H", "2i", 0.0843, 0.2403, 0.6265], ["H", "2i", 0.1307, 0.8151, 0.852], ["H", "2i", 0.1313, 0.9734, 0.6266], ["H", "2i", 0.1902, 0.4144, 0.3423], ["H", "2i", 0.1774, 0.5019, 0.5251], ["H", "2i", 0.2411, 0.3953, 0.008], ["H", "2i", 0.2908, 0.6847, 0.2389], ["H", "2i", 0.3054, 0.7267, 0.0211], ["H", "2i", 0.2989, 0.0553, 0.2764], ["H", "2i", 0.3475, 0.4076, 0.1283], ["H", "2i", 0.4289, 0.0864, 0.9309], ["H", "2i", 0.4455, 0.1278, 0.7131], ["H", "2i", 0.4336, 0.2136, 0.2692], ["H", "2i", 0.4965, 0.8902, 0.4912], ["H", "2i", 0.5165, 0.6544, 0.439], ["N", "2i", 0.2115, 0.3634, 0.1011], ["N", "2i", 0.2486, 0.2116, 0.1325], ["Cl", "2i", 0.3485, 0.5209, 0.8362]], "relaxed_in": "r²SCAN+rVV10", "starting_structure": "a measured one from the Crystallography Open Database"}, "ground_state": {"method": "r²SCAN+rVV10", "program": "dft", "energy_above_hull_meV_per_atom": 177, "band_gap_eV": 4.06, "magnetic_order": "none"}, "notes_on_the_results": {"notes": ["With 2% less and more volume (steps of 0.02 in ln V), and the shape and atoms relaxed, the pressure changes by +0.29 and −0.24 GPa, which is a bulk modulus of 13.1 GPa. Each 1% of volume changes a by 0.18%, b by 0.51% and c by 0.23%, and the angles too.", "The r²SCAN+rVV10 gap changes by −32 meV when squeezed and by +31 meV when stretched, so dE/d ln V is 1.59 eV and dE/dP is −120.7 meV per GPa.", "The least direct gap changes by −29 meV when squeezed and by +29 meV when stretched, so its dE/d ln V is 1.43 eV and its dE/dP is −109.2 meV per GPa."]}, "run_times": {"this_property": ["r²SCAN+rVV10 relaxation in a fixed cell, 11 runs (68 atoms, 72 k-points): from 33 s (5 steps) to 2.7 min (9 steps) on 16 vCPUs, summing to 18 min.", "r²SCAN+rVV10 single point with band energies, 3 runs (68 atoms, 16 k-points, bands at 49 k-points): 12 to 41 s each on 16 vCPUs, summing to 83 s.", "Together these used 5.1 vCPU-hours."]}}